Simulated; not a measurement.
{"formula": "AgCoPdO4", "space_group": "Imma", "property": "band gap under pressure", "method": {"name": "r²SCAN+U (U = 2.3 eV on Co), from cells of slightly less and more volume with the shape and atoms relaxed, at 0 K", "program": "dft", "known_error": "In our tests of r²SCAN on nine mostly stiff crystals without moments, the gap's dE/d ln V was on average 1.0 eV from the measured one and its dE/dP 7 meV per GPa, though a soft crystal's error per GPa can be many times that."}, "notes": ["The remaining notes are on the crystal's structure and ground state.", "r²SCAN+U puts Cu's and Ag's filled d levels too high, so such a compound's gap is typically 0.8 to 1.5 eV too narrow, and can close."], "caution": "Some of these results are doubtful; see the notes after them.", "structure": {"cell": {"a": 5.812, "b": 6.328, "c": 8.557}, "sites": [["Ag", "4e", 0, 0.25, 0.6513], ["Co", "4c", 0.25, 0.25, 0.25], ["Pd", "4a", 0, 0, 0], ["O", "8h", 0, 0.0536, 0.2347], ["O", "8i", 0.2202, 0.25, 0.0252]], "relaxed_in": "r²SCAN+U (U = 2.3 eV on Co)", "starting_structure": "a calculated one from the Alexandria database"}, "values": {"gap_slope_with_pressure_meV_per_GPa": -3.7, "gap_slope_with_log_volume_eV": 0.64, "least_direct_gap_slope_with_log_volume_eV": 0.18, "hydrostatic_bulk_modulus_GPa": 174}, "ground_state": {"method": "r²SCAN+U", "program": "dft", "energy_above_hull_meV_per_atom": 37, "band_gap_eV": 0.69, "magnetic_order": "none"}, "notes_on_the_results": {"notes": ["With 2% less and more volume (steps of 0.02 in ln V), and the shape and atoms relaxed, the pressure changes by +3.63 and −3.32 GPa, which is a bulk modulus of 174 GPa. Each 1% of volume changes a by 0.47%, b by 0.18% and c by 0.35%.", "The r²SCAN+U gap changes by −16 meV when squeezed and by +10 meV when stretched, so dE/d ln V is 0.64 eV and dE/dP is −3.7 meV per GPa. The two sides differ, so that slope is rough.", "The least direct gap changes by −4 meV when squeezed and by +3 meV when stretched, so its dE/d ln V is 0.18 eV and its dE/dP is −1.0 meV per GPa.", "A slope of under 1 eV in the volume is within the method's error, so even its sign is unsure."]}, "run_times": {"this_property": ["r²SCAN+U relaxation in a fixed cell, 6 runs (14 atoms, 288 k-points): from 10 s to 17 s (both of those: 2 steps) on 16 vCPUs (AMD EPYC), summing to 81 s.", "r²SCAN+U single point with band energies, 3 runs (14 atoms, 288 k-points, bands at 57 k-points): 8 to 9 s each on 16 vCPUs (AMD EPYC), summing to 26 s.", "Together these used 29 vCPU-minutes."]}}